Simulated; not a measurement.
{"formula": "Hf5Rh6Pd", "space_group": "Immm", "property": "relaxed structure and formation energy", "method": {"name": "r²SCAN", "program": "dft", "known_error": "On alloys and other crystals with few anions or none in our tests, it missed measured formation enthalpies by 0.05 eV per atom and volumes by 1.5% on average. Its competing phases and elements may have used any of our builds. Put on one zero, their energies agreed within 0.13 meV per atom in nine of ten, but about one magnetic run in fifty ended in another state."}, "notes": ["A learned potential took the relaxation's first steps, and DFT finished it. No distortion of lower symmetry was looked for, except any that an order of spins or orbitals brings, so the crystal may be unstable against one.", "The values with spin–orbit coupling rest on a further run, with no atom moved. All the others leave it out.", "The hull is built from a list of measured and predicted phases of these elements, in the same method. Most of those were relaxed by a learned potential and then loosely by DFT, which in a few left the potential's cell as it was.", "In our tests the cohesive energies of 22 transition metals missed by 0.4 eV per atom on average, and a compound carries its elements' errors in proportion.", "The states at the Fermi level are averaged over about 0.1 eV.", "A label such as Hf1 counts that element's sites, in the structure's order.", "The formation energy is relative to hcp Hf, fcc Rh and fcc Pd (ferromagnetic in r²SCAN, unlike the real metal; the moments lower that metal by about 10 meV per Pd atom).", "Our list of phases has no other structure of this formula, so none was compared."], "values": {"formation_energy_eV_per_atom": -0.926, "energy_above_hull_meV_per_atom": 13, "cohesive_energy_eV_per_atom": 6.64, "band_gap_eV": 0.0, "states_at_fermi_level_per_eV_per_atom": 0.45, "unenhanced_sommerfeld_coefficient_mJ_per_K2_per_mol_of_atoms": 1.05, "density_g_per_cm3": 13.45, "volume_Å3_per_atom": 16.63, "magnetic_order": "none", "formation_energy_with_spin_orbit_eV_per_atom": -0.932, "band_gap_with_spin_orbit_eV": 0.0, "states_at_fermi_level_with_spin_orbit_per_eV_per_atom": 0.45, "dimensions_of_bonding": 3, "is_polar": false, "nearest_neighbours_Å": {"Hf–Rh": 2.67, "Hf–Pd": 2.87}, "neighbours": {"Hf1": "8 Rh (4 at 2.67 and 4 at 2.75 Å) and 4 Hf at 3.21 Å", "Hf2": "8 Rh (2 at 2.69, 4 at 2.91 and 2 at 2.94 Å), 2 Pd at 2.87 Å and 4 Hf (2 at 3.23 and 2 at 3.50 Å)", "Hf3": "8 Rh (2 at 2.71, 4 at 2.73 and 2 at 2.78 Å) and 6 Hf (2 at 3.21, 2 at 3.23 and 2 at 3.50 Å)", "Rh1": "6 Hf (2 at 2.67, 2 at 2.69 and 2 at 2.78 Å), 2 Pd at 2.95 Å and 5 Rh (1 at 3.01 and 4 at 3.14 Å)", "Rh2": "7 Hf at 2.71 to 2.94 Å, 1 Pd at 2.90 Å and 5 Rh (2 at 3.04, 2 at 3.14 and 1 at 3.21 Å)", "Pd": "4 Hf at 2.87 Å and 8 Rh (4 at 2.90 and 4 at 2.95 Å) [cuboctahedron]"}, "lowest_mixture_of_other_formulas": [{"formula": "Hf2Rh3", "space_group": "C2/m", "share_of_atoms": 0.556, "formation_energy_eV_per_atom": -0.948, "structure_is_by_analogy": true}, {"formula": "HfRh", "space_group": "Cmcm", "share_of_atoms": 0.333, "formation_energy_eV_per_atom": -0.946, "structure_is_by_analogy": true}, {"formula": "HfPd3", "space_group": "P6_3/mmc", "share_of_atoms": 0.111, "formation_energy_eV_per_atom": -0.881, "structure_is_from": "the Materials Project"}], "energy_above_that_mixture_meV_per_atom": 13}, "structure": {"cell": {"a": 4.407, "b": 6.93, "c": 13.071}, "sites": [["Hf", "2a", 0, 0, 0], ["Hf", "4i", 0, 0, 0.3592], ["Hf", "4j", 0.5, 0, 0.1784], ["Rh", "4h", 0, 0.2825, 0.5], ["Rh", "8l", 0, 0.2318, 0.1705], ["Pd", "2d", 0.5, 0, 0.5]], "relaxed_in": "r²SCAN", "before_relaxation": {"source": "a guess, made by putting other elements into another crystal's structure, and relaxing or resizing it with learned potentials", "space_group": "Immm", "cell": {"a": 4.401, "b": 6.985, "c": 13.023}, "sites": [["Hf", "2a", 0, 0, 0], ["Hf", "4i", 0, 0, 0.3605], ["Hf", "4j", 0.5, 0, 0.1797], ["Rh", "4h", 0, 0.2837, 0.5], ["Rh", "8l", 0, 0.2319, 0.1705], ["Pd", "2d", 0.5, 0, 0.5]]}}, "notes_on_the_results": {"notes": ["The relaxed crystal is itself among the listed phases, one built by analogy with a form of LiHf₅Rh₆.", "No lower state came from starting with parallel spins."]}, "run_times": {"relaxation_and_ground_state": ["The learned potential PET-MAD, first guess at the structure, which DFT may not use (12 atoms): 13 s on 4 vCPUs (Intel Xeon).", "r²SCAN single point, 4 runs (12 atoms): from 10 s (160 k-points, light settings) to 39 s (160 k-points, spin-polarised, light settings) on 4 vCPUs, summing to 1.8 min.", "r²SCAN single point (12 atoms, 480 k-points): 14 s on 16 vCPUs (AMD EPYC).", "r²SCAN relaxation (12 atoms, 192 k-points, 5 steps): 13 s on 16 vCPUs (AMD EPYC).", "r²SCAN single point with band energies (12 atoms, 243 k-points, bands at 193 k-points): 21 s on 16 vCPUs (Intel Xeon).", "r²SCAN single point with density of states (12 atoms, 135 k-points, 1,080-point k-mesh for the density of states): 18 s on 16 vCPUs (AMD EPYC).", "r²SCAN+SOC single point with density of states (12 atoms, 135 k-points, 1,080-point k-mesh for the density of states): 1.8 min on 16 vCPUs (Intel Xeon).", "Together these used 54 vCPU-minutes."]}}